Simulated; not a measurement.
{"formula": "InGaIrO6", "space_group": "P-31c", "property": "Mössbauer parameters", "of": {"nucleus": "193Ir"}, "method": {"name": "r²SCAN", "program": "dft", "known_error": "These runs use the DFT code's usual PAW data, as the ground state did."}, "notes": ["The hyperfine field rests on the calculated magnetic order, leaves out its orbital and dipolar parts, which can be as large, and isn't given as a value. It has hardly been tested at this nucleus, and may be several times off.", "Spin–orbit coupling is left out, which can move the gradients at and beside In and Ir. In our tests it moved some heavy elements' by next to nothing, and Bi's in Bi₂Se₃ by over half.", "The gradients are those of the magnetic state, whose order, uneven filling of the orbitals or slight distortion can give a site a gradient or an asymmetry that the structure's symmetry forbids.", "The gradient at Ir depends on how its open d shell is filled, which spin–orbit coupling, left out here, can change. In our tests on four salts of Fe with nearly degenerate d orbitals, the splittings were mostly 1.6 to 3 times too large.", "The remaining notes are on the crystal's structure and ground state.", "The magnetic orders were compared without spin–orbit coupling, which is strong on Ir, and can change which is lowest.", "r²SCAN can choose the wrong magnetic order, or give one to a crystal that really has none."], "caution": "The crystal's structure or ground state is in some doubt; see the notes after the results.", "values": {"sites": {"Ir": {"isomer_shift_mm_per_s": 0.79, "quadrupole_splitting_mm_per_s": 0.71, "Vzz_1e21_V_per_m2": 4.6, "asymmetry": 0.12, "Vzz_axis": "along c", "contact_hyperfine_field_T": null}}}, "structure": {"cell": {"a": 5.084, "c": 9.082}, "sites": [["In", "2b", 0, 0, 0], ["Ga", "2c", "1/3", "2/3", 0.25], ["Ir", "2d", "2/3", "1/3", 0.25], ["O", "12i", 0.0061, 0.359, 0.6349]], "relaxed_in": "r²SCAN", "starting_structure": "a calculated one from the Alexandria database"}, "ground_state": {"method": "r²SCAN", "program": "dft", "energy_above_hull_meV_per_atom": 49, "magnetic_order": "antiferromagnetic", "kind_of_order_is_decided_in_this_method": null}, "notes_on_the_results": {"notes": ["The parameters are for atoms at rest. Velocities are for the γ ray of 73 keV. The splitting has the sign of eQVzz, for the ground level's tabulated quadrupole moment Q of +751 mb (Stone, IAEA, INDC(NDS)-0833, 2021).", "At Ir the calculation gives a contact hyperfine field of size 75.4 T.", "By Löwdin's projections in the DFT code, Ir's d orbitals hold 6.56 electrons, and dxy + dx²−y² − (dxz + dyz)/2 − dz² is −0.05, with z along the axis of Vzz. These counts move charge from anions to cations, so they compare only between sites with like neighbours, and to about 0.03 electron. A positive imbalance makes Vzz more positive, but uneven p orbitals, which aren't counted, often outweigh it.", "The isomer shift is against Ir metal, from the density at the nucleus by a straight line that is fitted to the measured shifts of 7 sites. So few sites make the known error itself unsure, and five of them are complex ions, which we calculated in salts of our own choice.", "The remaining notes are on the crystal's structure and ground state.", "The magnetic order is undecided, since the states that were compared may fill their orbitals differently.", "Without a U, the gap in r²SCAN of a compound with moments on an open d shell can be several times too narrow.", "We don't give a verdict on whether the magnetic order is decided, which is in doubt."]}, "run_times": {"this_property": ["r²SCAN single point with electric field gradients (36 atoms, 90 k-points, spin-polarised): 46 s on 16 vCPUs (Intel Xeon).", "r²SCAN single point (36 atoms, 90 k-points, spin-polarised): 46 s on 16 vCPUs (AMD EPYC).", "Together these used 25 vCPU-minutes."]}}